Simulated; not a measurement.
{"formula": "SnNb2O6", "space_group": "R3m", "property": "relaxed structure and formation energy", "method": {"name": "r²SCAN", "program": "dft", "known_error": "On oxides and halides in our tests, it missed measured formation enthalpies by 0.07 eV per atom and volumes by 1% on average. Its competing phases and elements may have used one too. Put on one zero, their energies agreed within 0.13 meV per atom in nine of ten, but about one magnetic run in fifty ended in another state."}, "notes": ["A learned potential took the relaxation's first steps, and DFT finished it. No distortion of lower symmetry was looked for, except any that an order of spins or orbitals brings, so the crystal may be unstable against one.", "The values with spin–orbit coupling rest on a further run, with no atom moved. All the others leave it out.", "The hull is built from a list of measured and predicted phases of these elements, in the same method. Most of those were relaxed by a learned potential and then loosely by DFT, which in a few left the potential's cell as it was.", "In our tests the cohesive energies of 22 transition metals missed by 0.4 eV per atom on average, and a compound carries its elements' errors in proportion.", "A label such as Sn1 counts that element's sites, in the structure's order.", "The formation energy is relative to grey Sn, bcc Nb and O₂ molecules.", "The gap in r²SCAN is typically 20 to 30% too narrow, by our tests."], "structure": {"cell": {"a": 10.583, "c": 11.589}, "sites": [["Sn", "3a", 0, 0, 0], ["Sn", "3a", 0, 0, 0.2716], ["Sn", "3a", 0, 0, 0.6116], ["Nb", "18c", 0.0169, 0.3383, 0.1366], ["O", "9b", 0.0892, 0.9108, 0.1287], ["O", "9b", 0.1554, 0.8446, 0.789], ["O", "9b", 0.1799, 0.8201, 0.5136], ["O", "9b", 0.2339, 0.7661, 0.1764], ["O", "18c", 0.0499, 0.381, 0.9837]], "relaxed_in": "r²SCAN", "before_relaxation": {"source": "a guess, made by putting other elements into another crystal's structure, and relaxing or resizing it with learned potentials", "space_group": "R3m", "cell": {"a": 10.556, "c": 11.677}, "sites": [["Sn", "3a", 0, 0, 0], ["Sn", "3a", 0, 0, 0.2697], ["Sn", "3a", 0, 0, 0.608], ["Nb", "18c", 0.017, 0.3387, 0.1316], ["O", "9b", 0.0896, 0.9104, 0.1274], ["O", "9b", 0.1549, 0.8451, 0.7848], ["O", "9b", 0.1799, 0.8201, 0.5105], ["O", "9b", 0.2339, 0.7661, 0.172], ["O", "18c", 0.0494, 0.38, 0.9805]]}}, "values": {"formation_energy_eV_per_atom": -2.556, "energy_above_hull_meV_per_atom": 30, "cohesive_energy_eV_per_atom": 6.24, "band_gap_eV": 2.44, "gap_is_direct": true, "least_direct_gap_eV": 2.44, "density_g_per_cm3": 5.32, "volume_Å3_per_atom": 13.88, "magnetic_order": "none", "formation_energy_with_spin_orbit_eV_per_atom": -2.553, "band_gap_with_spin_orbit_eV": 2.42, "least_direct_gap_with_spin_orbit_eV": 2.42, "dimensions_of_bonding": 3, "is_polar": true, "nearest_neighbours_Å": {"Nb–O": 1.82, "Sn–O": 2.17}, "neighbours": {"Sn1": "3 O at 2.21 Å [SnO₃ trigonal pyramid]", "Sn2": "3 O at 2.33 Å [distorted SnO₃ trigonal pyramid]", "Sn3": "3 O at 2.17 Å [SnO₃ trigonal pyramid]", "Nb": "6 O at 1.82 to 2.18 Å [NbO₆ octahedron, uneven bonds, angles 80 to 99°]", "O1": "2 Nb at 2.18 Å and 2 Sn at 2.21 and 2.33 Å", "O2 and O3": "2 Nb at 1.91 Å (141 to 159° apart)", "O4": "2 Nb at 2.05 Å and 1 Sn at 2.17 Å", "O5": "2 Nb at 1.82 and 2.15 Å (154° apart)"}, "shortest_distances_of_other_pairs_Å": {"Sn–Sn": 3.15, "Nb–Nb": 3.22, "Sn–Nb": 3.79}, "lowest_mixture_of_other_formulas": [{"formula": "Nb2O5", "space_group": "C2/c", "share_of_atoms": 0.778, "formation_energy_eV_per_atom": -2.889, "structure_is_from": "the Materials Project"}, {"formula": "SnO2", "space_group": "P4_2/mnm", "share_of_atoms": 0.167, "formation_energy_eV_per_atom": -1.869, "structure_is_from": "the Materials Project"}, {"formula": "Sn", "share_of_atoms": 0.056}], "energy_above_that_mixture_meV_per_atom": 2}, "measured": ["Measured on Nb2SnO6 (C2/c): band gap 2.4 eV.", "Measured on Nb2SnO6 (C2/c): optical gap 2.33 eV (roughly, with about 2.45 eV in most powders from a flux, at an unstated temperature, by diffuse reflectance).", "Measured on Nb2SnO6 (C2/c): volume 12.87 Å³/atom (diffraction)."], "notes_on_the_results": {"notes": ["Through their 3 O, Sn1 and Sn2 each share a face with 1 Sn, and corners with 6 Nb. Through its 3 O, Sn3 shares corners with 6 Nb. Through its 6 O, Nb shares an edge with 1 Nb, and corners with 3 Sn and 4 Nb (Nb–O–Nb 141 to 159°).", "The crystal lies 30 meV per atom above another structure of this formula, a measured one (COD 9004194) in space group C2/c. That structure has a formation energy of −2.587 eV per atom and 13.0 Å³ per atom, and is listed with 18 atoms in its primitive cell. On its own mesh of k-points, that structure's gap is 1.9 eV in r²SCAN.", "The relaxed crystal is itself among the listed phases, one built by analogy with a form of PbNb₂O₆.", "No moments survive from a start with parallel spins.", "The band gap is direct, at a point near k = (0.3, 0.39, 0.5). The valence bands are as high at a point near k = (0.07, 0.53, 0.48), to within 0.01 eV. The conduction bands are as low at a point near k = (0.33, 0.33, 0), to within 0.01 eV. Here k is in the reciprocal axes of the conventional cell."]}, "run_times": {"relaxation_and_ground_state": ["The learned potential PET-MAD, first guess at the structure, which DFT may not use (27 atoms): 14 s on 4 vCPUs (AMD EPYC).", "r²SCAN single point, 2 runs (27 atoms): 15 s (3×3×3 k-mesh) and 29 s (32 k-points, spin-polarised) on 4 vCPUs.", "r²SCAN single point (27 atoms, 5×5×5 k-mesh): 12 s on 16 vCPUs (AMD EPYC).", "r²SCAN relaxation (27 atoms, 32 k-points, 6 steps): 12 s on 16 vCPUs (AMD EPYC).", "r²SCAN single point with band energies, 3 runs (27 atoms, 32 k-points): from 15 s (bands at 30 k-points) to 18 s (bands at 51 k-points) on 16 vCPUs (AMD EPYC), summing to 51 s.", "r²SCAN+SOC single point with band energies (27 atoms, 3×3×3 k-mesh, bands at 12 k-points): 31 s on 16 vCPUs (AMD EPYC).", "Together these used 32 vCPU-minutes."]}}